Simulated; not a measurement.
{"film": "amorphous Ga–Zn oxide (Ga:Zn = 1:1)", "defect": "an oxygen vacancy", "method": "Plane-wave PAW DFT in VASP 6.6.1, with the potentials In_d, Ga_d_GW, Zn, O and H, at 450 eV, in a periodic amorphous cell of about 72 metal atoms, made self-consistent at the one k-point (¼, ¼, ¼). Each run begins with a rough one in PBEsol, which in a charged cell gives a BRMIX warning, as it starts from neutral atoms. Every run is a single point at a structure that r²SCAN relaxed in our DFT code, in a cell that a learned potential had quenched. A defect's structure is a minimum from a search about one site. It needn't be the lowest there, nor its charge the stable one. The cell has one defect for about 100 O, and a uniform background cancels any charge. Its O are matched to the perfect film's by the least movement, which also names any vacant site, and a distance from the defect is from the nearest of that site and its H. r²SCAN and LAK are meta-GGAs, and HSE06 is a screened hybrid. A hyperfine coupling, as ESR or ENDOR sees it, is between the cell's one unpaired electron and a nucleus, with the atoms at rest, scalar relativity and no spin–orbit coupling. It has an isotropic (Fermi contact) part and a dipolar one, and its principal values include both. The core's polarisation is included for O, and left out for the metals. The nuclear g-factors are 5.586 for ¹H, −0.758 for ¹⁷O, 1.231 for ¹¹⁵In, 1.344 for ⁶⁹Ga and 0.350 for ⁶⁷Zn, from PySCF's table. An atom's spin is that within its own sphere, so the atoms' spins add up to less than one, and H's small sphere holds only about 37% of a neutral H atom's. The spread is the share of the atoms over which the spin lies, by the participation ratio of their spins' sizes. The pattern's standard deviation is that in field of all the ESR lines together, resolved splittings included, from the couplings of all the cell's In, Ga and H, taken as those isotopes, over all directions, at a g of 2 and in a much greater field. It isn't one line's width, and where one nucleus gives most of it, ESR may see separate lines. In, Ga and Zn count as bonded to O within 2.65, 2.35 and 2.5 Å, and to H within 2.45, 2.2 and 2.25, and H to O within 1.3.", "film's_making": "The film is modelled by 8 cubic, periodic and stoichiometric cells of 162 atoms, with no surface and no hydrogen of their own. A learned potential cooled each from a melt, at 10 K/ps from 1,900 to 700 K, at no pressure. r²SCAN relaxed the cells to zero pressure, though a cube keeps a shear stress of about 1 GPa, and aged them: it put a vacancy (neutral, and +2) or a proton at each O, or a hydride beside each metal atom, relaxed, undid that and relaxed again, and kept any form that was over 0.04 eV lower with no O–O or metal–metal bond. A wider search can still find lower ones. A sputtered or ALD film isn't made so, and its structure may differ.", "known_errors": "Such a form is almost never the stable one, and many sites have none. Of about 2,100, 99% lay over the mean of the two neighbouring charges in HSE06, and a neutral H atom by 1.7 to 3.2 eV. In eight small radicals in r²SCAN, each element's largest principal values were on average within 3% of those of PySCF with all electrons. In another, whose spin lies in a p orbital of O, r²SCAN's isotropic part there was 50% too large, and HSE06's 4%. At a Zn with spin in its d shell, the core's term that is left out can exceed the isotropic coupling. In six defects' cells in r²SCAN, four k-points moved the largest isotropic coupling by at most 3%, though in three the gap closed, so a larger cell, which wasn't tried, might not hold the electron so. LAK's and HSE06's values are at r²SCAN's structure, and would differ at their own. No second code has repeated a film.", "lab_check": "Against the largest principal values at ten nuclei, of interstitial Zn in ZnSe, H in CaF₂, muonium in MgO and the radicals ZnH, GaO and InO, HSE06's median miss was 5%, with eight within 30%, which passes our bars of 15% and three quarters. r²SCAN's was 5%, and LAK's 6%. But the only Ga and In among them, in GaO and InO, were 46 and 68% too small in HSE06, 30 and 44% in r²SCAN, and 10 and 12% in LAK. We found no measured coupling of a vacancy, or in a film.", "series": "Hyperfine couplings: oxygen vacancies in amorphous Ga–Zn oxide (Ga:Zn = 1:1)", "cell": {"name": "cell 4, site 106", "atoms_with_no_defect": "Ga36 Zn36 O90", "side_Å": 12.64, "film's_density_g/cm³": 5.17}, "charge": "+1", "metals_about_the_vacant_site_in_the_perfect_film": "GaZn2", "electrons": "one more than O²⁻, OH⁻, H⁻ and H₂ need", "spin's_spread": {"r²SCAN": 0.048, "LAK": 0.049, "HSE06": 0.043}, "atom_with_the_most_spin_in_its_sphere": {"r²SCAN": "Ga 24", "LAK": "Ga 24", "HSE06": "Ga 24"}, "nuclei,_which_are_any_H_and_the_atoms_with_the_most_spin_or_contact_density": [{"nucleus": "⁶⁹Ga of atom 24", "neighbours": "O at 1.79, 1.83 and 1.86 Å; nearest metal Zn at 2.78 Å", "from_the_defect_Å": 1.91, "in_the_perfect_film": "O at 1.80, 1.84, 1.85 and 1.88 Å; nearest metal Zn at 3.12 Å", "moved_from_there_Å": 0.19, "spin_in_s,_p_and_d": {"r²SCAN": "0.057 0.094 0.014", "LAK": "0.058 0.092 0.012", "HSE06": "0.060 0.099 0.015"}, "isotropic_coupling_MHz": {"r²SCAN": 1062, "LAK": 1081, "HSE06": 1113}, "principal_values_MHz": {"r²SCAN": [996, 997, 1192], "LAK": [1013, 1013, 1218], "HSE06": [1045, 1045, 1250]}}, {"nucleus": "⁶⁷Zn of atom 36", "neighbours": "O at 1.89, 1.97 and 2.02 Å; nearest metal Ga at 2.78 Å", "from_the_defect_Å": 1.72, "in_the_perfect_film": "O at 1.85, 1.90, 2.03 and 2.12 Å; nearest metal Zn at 2.88 Å", "moved_from_there_Å": 0.32, "spin_in_s,_p_and_d": {"r²SCAN": "0.033 0.051 0.018", "LAK": "0.033 0.052 0.016", "HSE06": "0.036 0.053 0.015"}, "isotropic_coupling_MHz": {"r²SCAN": 147, "LAK": 140, "HSE06": 152}, "principal_values_MHz": {"r²SCAN": [134, 138, 169], "LAK": [126, 130, 163], "HSE06": [139, 143, 174]}}, {"nucleus": "¹⁷O of atom 141", "neighbours_(and_how_many_O_each_metal_has)": "Ga at 1.83 Å (3 O), Ga at 1.86 Å (4 O), Zn at 2.18 Å (4 O)", "from_the_defect_Å": 2.8, "in_the_perfect_film": "Ga at 1.85 Å (4 O), Ga at 1.85 Å (4 O), Zn at 2.21 Å (4 O), Zn at 2.36 Å (5 O)", "moved_from_there_Å": 0.16, "spin_in_s,_p_and_d": {"r²SCAN": "0.004 0.078 0.000", "LAK": "0.005 0.080 0.000", "HSE06": "0.005 0.076 0.000"}, "isotropic_coupling_MHz": {"r²SCAN": -36.1, "LAK": -39.5, "HSE06": -34.8}, "principal_values_MHz": {"r²SCAN": [-20.3, -20.5, -67.5], "LAK": [-24.5, -24.9, -69.2], "HSE06": [-19.0, -19.6, -65.6]}}, {"nucleus": "¹⁷O of atom 117", "neighbours_(and_how_many_O_each_metal_has)": "Zn at 1.89 Å (3 O), Ga at 1.92 Å (4 O), Zn at 2.07 Å (4 O)", "from_the_defect_Å": 2.4, "in_the_perfect_film": "Ga at 1.83 Å (4 O), Zn at 1.85 Å (4 O), Zn at 1.98 Å (5 O)", "moved_from_there_Å": 0.96, "spin_in_s,_p_and_d": {"r²SCAN": "0.005 0.038 0.000", "LAK": "0.005 0.042 0.000", "HSE06": "0.005 0.035 0.000"}, "isotropic_coupling_MHz": {"r²SCAN": -40.4, "LAK": -41.5, "HSE06": -38.1}, "principal_values_MHz": {"r²SCAN": [-32.9, -33.0, -55.4], "LAK": [-33.9, -34.3, -56.3], "HSE06": [-30.8, -31.0, -52.6]}}, {"nucleus": "⁶⁹Ga of atom 28", "neighbours": "O at 1.83, 1.85, 1.89 and 1.92 Å; nearest metal Zn at 2.93 Å", "from_the_defect_Å": 4.14, "in_the_perfect_film": "O at 1.81, 1.83, 1.86 and 1.91 Å; nearest metal Zn at 2.87 Å", "moved_from_there_Å": 0.66, "spin_in_s,_p_and_d": {"r²SCAN": "0.003 0.003 0.001", "LAK": "0.003 0.003 0.001", "HSE06": "0.002 0.003 0.001"}, "isotropic_coupling_MHz": {"r²SCAN": 52.4, "LAK": 47.1, "HSE06": 43.0}, "principal_values_MHz": {"r²SCAN": [50.1, 50.3, 56.9], "LAK": [44.5, 44.8, 52.0], "HSE06": [40.8, 41.1, 47.2]}}, {"nucleus": "⁶⁹Ga of atom 4", "neighbours": "O at 1.92, 1.96, 2.02, 2.08, 2.10 and 2.21 Å; nearest metal Zn at 2.96 Å", "from_the_defect_Å": 4.66, "in_the_perfect_film": "O at 1.81, 1.81, 1.94 and 1.99 Å; nearest metal Zn at 2.95 Å", "moved_from_there_Å": 0.41, "spin_in_s,_p_and_d": {"r²SCAN": "0.001 0.001 0.000", "LAK": "0.001 0.001 0.000", "HSE06": "0.001 0.001 0.000"}, "isotropic_coupling_MHz": {"r²SCAN": 24.4, "LAK": 21.8, "HSE06": 21.2}, "principal_values_MHz": {"r²SCAN": [23.5, 23.6, 26.2], "LAK": [20.8, 20.9, 23.6], "HSE06": [20.3, 20.4, 22.9]}}], "ESR_pattern's_standard_deviation_mT": {"whole": {"r²SCAN": 42.7, "LAK": 43.4, "HSE06": 44.7}, "without_the_nucleus_that_adds_most": {"r²SCAN": 2.8, "LAK": 2.6, "HSE06": 2.4}}, "run_times": ["r²SCAN single point with spin, and hyperfine couplings, in VASP (161 atoms): 1,485 s on 16 vCPUs (AMD EPYC).", "LAK single point with spin, and hyperfine couplings, in VASP (161 atoms): 1,434 s on 16 vCPUs (Intel Xeon).", "HSE06 single point with spin, and hyperfine couplings, in VASP (161 atoms): 4,575 s on 32 vCPUs (AMD EPYC)."]}